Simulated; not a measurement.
{"series": "Conductors on both sides of about 3 N atoms per nm²", "what_changes": "the conductor", "about": "These values are gathered from the members' own records, and the series may have further members that aren't given here. A pair of members is compared in the methods that have both. The methods disagree on it if two put it in opposite orders, each by more than any stated margin, and it's otherwise too close to tell if one is within that margin. Signs are counted likewise. A percentage is null where the mean size is within the margin. Agreement between methods doesn't show that they're right.", "quantities": [{"quantity": "the specific resistance at 300 K, in fΩ m²", "methods_and_checks": [{"for": ["Cu(111)", "Al-terminated CuAl2(110)", "Al3Sc(111)", "C54 TiSi2(001)", "Ir(111)", "Mo(110)", "MoSi2(110)", "NiAl(110)", "NiSi(010)", "Rh(111)", "Ru(0001)", "RuAl(110)", "Si-terminated CoSi2(111)", "W(110)"], "about": "Landauer transmission at zero bias between perfect leads, by plane-wave DFT, with every method on one structure. The value is 1/G − (1/G₁ + 1/G₂)/2, where G₁ and G₂ are the ballistic conductances of the two leads alone. A join with foreign atoms is in the lowest form that was found with the conductors' faces free to rearrange, and not as a process would leave it. Leads of one conductor are aligned or twinned, so their clean join has no ordinary grain boundary and little or no resistance, whereas two conductors' has its own. Its values can differ twofold between nearly tied forms, or between repeats. This method missed its lab check. On sharp joins of 27 pairs of elemental metals, the main method differed from the resistances measured in cold, mostly sputtered multilayers by a factor of 1.8 on average, with 16 too high, and several off by over threefold. A magnet counted by a quarter of the sum of its two spins' resistances. Without the 4 pairs that mix most in those samples the mean factor was 1.6. Where two pairs' measurements differ by over 75%, it ordered them rightly 83% of the time. Through a layer of h-BN it was many orders of magnitude under the one measurement, whose transferred sheet may not have been in clean contact. We found no usable measurement for a conducting liner, a residue or a compound's join."}, {"for": ["Co(0001)"], "about": "Landauer transmission at zero bias between perfect leads, by plane-wave DFT, with every method on one structure. The value is 1/G − (1/G₁ + 1/G₂)/2, where G₁ and G₂ are the ballistic conductances of the two leads alone. In a magnet each spin's resistance is found alone, and the two are combined in parallel. A join with foreign atoms is in the lowest form that was found with the conductors' faces free to rearrange, and not as a process would leave it. Leads of one conductor are aligned or twinned, so their clean join has no ordinary grain boundary and little or no resistance, whereas two conductors' has its own. Its values can differ twofold between nearly tied forms, or between repeats. This method missed its lab check. On sharp joins of 27 pairs of elemental metals, the main method differed from the resistances measured in cold, mostly sputtered multilayers by a factor of 1.8 on average, with 16 too high, and several off by over threefold. A magnet counted by a quarter of the sum of its two spins' resistances. Without the 4 pairs that mix most in those samples the mean factor was 1.6. Where two pairs' measurements differ by over 75%, it ordered them rightly 83% of the time. Through a layer of h-BN it was many orders of magnitude under the one measurement, whose transferred sheet may not have been in clean contact. We found no usable measurement for a conducting liner, a residue or a compound's join."}], "members": [{"member": "Cu(111)", "note": "It has 3.0 per nm². From the bottom up, the repeat's layers of atoms around the N are 12 Cu / 12 Cu / 2 N / 12 Cu / 12 Cu, with 2.1, 1.1, 1.1 and 2.1 Å between their mean heights. The plane there that the fewest bonds between the leads' atoms cross has 79% as many as in the lower crystal, counting a bond as fading from 2.6 to 2.91 Å. Other forms, in r²SCAN: 0.573 (0.01 J/m² higher) and 0.551 (0.04 J/m² higher).", "r²SCAN": 0.542, "PBEsol": 0.532, "LAK": 0.56}, {"member": "Al-terminated CuAl2(110)", "note": "It has 3.3 per nm². From the bottom up, the repeat's layers of atoms around the N are 3 Al / 6 Cu / 3 Al / 6 Al + 2 N / 3 Al / 6 Cu / 3 Al, with 0.9, 0.7, 1.5, 1.5, 0.7 and 0.9 Å between their mean heights. The plane there that the fewest bonds between the leads' atoms cross has 86% as many as in the lower crystal, counting a bond as fading from 2.63 to 2.94 Å. Other forms, in r²SCAN: 0.604 (0.03 J/m² higher) and 0.647 (0.04 J/m² higher).", "r²SCAN": 0.863, "PBEsol": 0.816, "LAK": 0.887}, {"member": "Al3Sc(111)", "note": "It has 3.5 per nm². From the bottom up, the repeat's layers of atoms around the N are 9 Al + 3 Sc / 9 Al + 3 Sc / 3 N / 9 Al + 3 Sc / 9 Al + 3 Sc, with 2.4, 1.3, 1.1 and 2.4 Å between their mean heights. The plane there that the fewest bonds between the leads' atoms cross has 97% as many as in the lower crystal, counting a bond as fading from 2.98 to 3.32 Å. Other forms, in r²SCAN: 1.53 (0.01 J/m² higher) and 1.18 (0.01 J/m² higher).", "r²SCAN": 1.7, "PBEsol": 1.69, "LAK": 1.71}, {"member": "C54 TiSi2(001)", "note": "It has 3.4 per nm². From the bottom up, the repeat's layers of atoms around the N are 6 Si + 3 Ti / 6 Si + 3 Ti + 1 N (over 0.7 Å) / 6 Si + 3 Ti + 1 N (over 0.7 Å) / 6 Si + 3 Ti, with 2.2, 2.3 and 2.2 Å between their mean heights. The plane there that the fewest bonds between the leads' atoms cross has 69% as many as in the lower crystal, counting a bond as fading from 2.62 to 2.93 Å. Other forms, in r²SCAN: 1.53 (0.01 J/m² higher) and 1.36 (0.02 J/m² higher).", "r²SCAN": 1.23, "PBEsol": 1.22, "LAK": 1.2}, {"member": "Co(0001)"}, {"member": "Ir(111)", "note": "It has 3.5 per nm². From the bottom up, the repeat's layers of atoms around the N are 9 Ir / 9 Ir / 1 N / 1 N / 9 Ir / 9 Ir, with 2.2, 0.7, 0.9, 0.7 and 2.2 Å between their mean heights. The plane there that the fewest bonds between the leads' atoms cross has 76% as many as in the lower crystal, counting a bond as fading from 2.8 to 3.13 Å. Other forms, in r²SCAN: 0.265 (0.05 J/m² higher) and 0.292 (0.09 J/m² higher).", "r²SCAN": 0.266, "PBEsol": 0.256, "LAK": 0.278, "PBEsol+SOC": 0.287}, {"member": "Mo(110)", "note": "It has 3.6 per nm². From the bottom up, the repeat's layers of atoms around the N are 8 Mo / 8 Mo / 2 N / 8 Mo / 8 Mo, with 2.2, 1.2, 1.2 and 2.2 Å between their mean heights. The plane there that the fewest bonds between the leads' atoms cross has 85% as many as in the lower crystal, counting a bond as fading from 2.81 to 3.14 Å. Other forms, in r²SCAN: 0.451 (0.02 J/m² higher) and 0.568 (0.04 J/m² higher).", "r²SCAN": 0.458, "PBEsol": 0.43, "LAK": 0.494}, {"member": "MoSi2(110)", "note": "It has 2.8 per nm². From the bottom up, the repeat's layers of atoms around the N are 8 Si + 4 Mo / 8 Si + 4 Mo / 1 N / 1 N / 8 Si + 4 Mo / 8 Si + 4 Mo, with 2.3, 0.9, 0.5, 0.9 and 2.3 Å between their mean heights. The plane there that the fewest bonds between the leads' atoms cross has 85% as many as in the lower crystal, counting a bond as fading from 2.68 to 3.0 Å. In r²SCAN, PBEsol and LAK: a crystal has few channels. Other forms, in r²SCAN: 7.35 (0.05 J/m² higher) and 7.49 (0.06 J/m² higher).", "r²SCAN": 2.55, "PBEsol": 2.58, "LAK": 3.37}, {"member": "NiAl(110)", "note": "It has 3.4 per nm². From the bottom up, the repeat's layers of atoms around the N are 5 Al + 5 Ni / 5 Al + 5 Ni / 2 N / 5 Al + 5 Ni / 5 Al + 5 Ni, with 2.0, 1.1, 1.1 and 2.0 Å between their mean heights. The plane there that the fewest bonds between the leads' atoms cross has 81% as many as in the lower crystal, counting a bond as fading from 2.55 to 2.85 Å. Other forms, in r²SCAN: 0.795 (0.06 J/m² higher) and 0.738 (0.07 J/m² higher).", "r²SCAN": 0.687, "PBEsol": 0.667, "LAK": 0.713}, {"member": "NiSi(010)", "note": "It has 3.5 per nm². From the bottom up, the repeat's layers of atoms around the N are 4 Ni + 4 Si / 4 Ni + 4 Si / 1 N / 4 Ni + 4 Si + 1 N / 4 Ni + 4 Si / 4 Ni + 4 Si, with 1.7, 1.1, 0.7, 1.7 and 1.7 Å between their mean heights. The plane there that the fewest bonds between the leads' atoms cross has 69% as many as in the lower crystal, counting a bond as fading from 2.33 to 2.6 Å. Other forms, in r²SCAN: 1.52 (0.00 J/m² higher) and 1.42 (0.02 J/m² higher).", "r²SCAN": 1.31, "PBEsol": 1.28, "LAK": 1.33}, {"member": "Rh(111)", "note": "It has 3.6 per nm². From the bottom up, the repeat's layers of atoms around the N are 9 Rh / 9 Rh / 2 N / 9 Rh / 9 Rh, with 2.2, 1.2, 1.2 and 2.2 Å between their mean heights. The plane there that the fewest bonds between the leads' atoms cross has 80% as many as in the lower crystal, counting a bond as fading from 2.77 to 3.09 Å. Other forms, in r²SCAN: 0.211 (0.01 J/m² higher) and 0.291 (0.03 J/m² higher)."}, {"member": "Ru(0001)", "note": "It has 3.5 per nm². From the bottom up, the repeat's layers of atoms around the N are 9 Ru / 9 Ru / 2 N / 9 Ru / 9 Ru, with 2.1, 1.2, 1.2 and 2.1 Å between their mean heights. The plane there that the fewest bonds between the leads' atoms cross has 71% as many as in the lower crystal, counting a bond as fading from 2.72 to 3.04 Å. Other forms, in r²SCAN: 0.405 (0.05 J/m² higher) and 0.331 (0.14 J/m² higher).", "r²SCAN": 0.474, "PBEsol": 0.473, "LAK": 0.481}, {"member": "RuAl(110)", "note": "It has 3.2 per nm². From the bottom up, the repeat's layers of atoms around the N are 5 Al + 5 Ru / 5 Al + 5 Ru / 1 N / 5 Al + 5 Ru / 1 N / 5 Al + 5 Ru / 5 Al + 5 Ru, with 2.1, 1.1, 1.1, 1.1, 1.1 and 2.1 Å between their mean heights. The plane there that the fewest bonds between the leads' atoms cross has 95% as many as in the lower crystal, counting a bond as fading from 2.66 to 2.97 Å. Other forms, in r²SCAN: 0.404 (0.01 J/m² higher) and 0.471 (0.02 J/m² higher).", "r²SCAN": 0.459, "PBEsol": 0.447, "LAK": 0.466}, {"member": "Si-terminated CoSi2(111)", "note": "It has 3.3 per nm². From the bottom up, the repeat's layers of atoms around the N are 5 Si / 5 Co + 5 Si (over 0.8 Å) / 1 Co / 10 Si + 4 Co + 2 N (over 1.9 Å) / 5 Si / 5 Co / 5 Si, with 1.2, 1.2, 1.6, 2.3, 0.7 and 0.8 Å between their mean heights. The plane there that the fewest bonds between the leads' atoms cross has 118% as many as in the lower crystal, counting a bond as fading from 2.37 to 2.65 Å. In r²SCAN, PBEsol and LAK: a crystal's potential in the slab strays from its bulk's by over 0.15 eV somewhere, so the slab may be too short. Other forms, in r²SCAN: 1.08 (0.08 J/m² higher) and 1.14 (0.08 J/m² higher).", "r²SCAN": 1.4, "PBEsol": 1.36, "LAK": 1.45}, {"member": "W(110)", "note": "It has 3.5 per nm². From the bottom up, the repeat's layers of atoms around the N are 8 W / 8 W / 1 N / 7 W / 1 N / 8 W / 8 W, with 2.2, 1.3, 1.0, 1.0, 1.3 and 2.2 Å between their mean heights. The plane there that the fewest bonds between the leads' atoms cross has 97% as many as in the lower crystal, counting a bond as fading from 2.83 to 3.16 Å. Other forms, in r²SCAN: 0.584 (0.05 J/m² higher).", "r²SCAN": 0.693, "PBEsol": 0.62, "LAK": 0.78, "PBEsol+SOC": 0.797}]}, {"quantity": "the least work of separation that was found, with the foreign atoms free to take either face, in J/m²", "methods_and_checks": ["Plane-wave DFT, at 0 K, with the other methods as single points. A join with foreign atoms is in the lowest form that was found with the conductors' faces free to rearrange, and not as a process would leave it. Leads of one conductor are aligned or twinned, so their clean join has no ordinary grain boundary and little or no resistance, whereas two conductors' has its own. Its values can differ twofold between nearly tied forms, or between repeats. The work of separation is the least that was found for a cut at the join, with the foreign atoms free to take any place on either face, so a fast crack may need more. The leads' atoms only relax after each such move, though that can rebuild a face. None comes from or goes to the bulk on parting, so the faces keep any vacancies of the join. Works of adhesion missed our lab check, on 12 similar pairs, nearly all with Cu. Clean cells at 0 K differed from the measurements, most of which were made hot, by 99% of their size on average (10 too high)."], "members": [{"member": "Cu(111)", "note": "It has 3.0 per nm². From the bottom up, the repeat's layers of atoms around the N are 12 Cu / 12 Cu / 2 N / 12 Cu / 12 Cu, with 2.1, 1.1, 1.1 and 2.1 Å between their mean heights. The plane there that the fewest bonds between the leads' atoms cross has 79% as many as in the lower crystal, counting a bond as fading from 2.6 to 2.91 Å.", "r²SCAN": 2.88, "PBEsol": 3.02, "RPBE": 1.98}, {"member": "Al-terminated CuAl2(110)", "note": "It has 3.3 per nm². From the bottom up, the repeat's layers of atoms around the N are 3 Al / 6 Cu / 3 Al / 6 Al + 2 N / 3 Al / 6 Cu / 3 Al, with 0.9, 0.7, 1.5, 1.5, 0.7 and 0.9 Å between their mean heights. The plane there that the fewest bonds between the leads' atoms cross has 86% as many as in the lower crystal, counting a bond as fading from 2.63 to 2.94 Å.", "r²SCAN": 2.39, "PBEsol": 2.58, "RPBE": 1.93}, {"member": "Al3Sc(111)", "note": "It has 3.5 per nm². From the bottom up, the repeat's layers of atoms around the N are 9 Al + 3 Sc / 9 Al + 3 Sc / 3 N / 9 Al + 3 Sc / 9 Al + 3 Sc, with 2.4, 1.3, 1.1 and 2.4 Å between their mean heights. The plane there that the fewest bonds between the leads' atoms cross has 97% as many as in the lower crystal, counting a bond as fading from 2.98 to 3.32 Å.", "r²SCAN": 2.43, "PBEsol": 2.64, "RPBE": 1.95}, {"member": "C54 TiSi2(001)", "note": "It has 3.4 per nm². From the bottom up, the repeat's layers of atoms around the N are 6 Si + 3 Ti / 6 Si + 3 Ti + 1 N (over 0.7 Å) / 6 Si + 3 Ti + 1 N (over 0.7 Å) / 6 Si + 3 Ti, with 2.2, 2.3 and 2.2 Å between their mean heights. The plane there that the fewest bonds between the leads' atoms cross has 69% as many as in the lower crystal, counting a bond as fading from 2.62 to 2.93 Å.", "r²SCAN": 2.86, "PBEsol": 3.15, "RPBE": 2.38}, {"member": "Co(0001)"}, {"member": "Ir(111)", "note": "It has 3.5 per nm². From the bottom up, the repeat's layers of atoms around the N are 9 Ir / 9 Ir / 1 N / 1 N / 9 Ir / 9 Ir, with 2.2, 0.7, 0.9, 0.7 and 2.2 Å between their mean heights. The plane there that the fewest bonds between the leads' atoms cross has 76% as many as in the lower crystal, counting a bond as fading from 2.8 to 3.13 Å.", "r²SCAN": 3.47, "PBEsol": 3.69, "RPBE": 2.62}, {"member": "Mo(110)", "note": "It has 3.6 per nm². From the bottom up, the repeat's layers of atoms around the N are 8 Mo / 8 Mo / 2 N / 8 Mo / 8 Mo, with 2.2, 1.2, 1.2 and 2.2 Å between their mean heights. The plane there that the fewest bonds between the leads' atoms cross has 85% as many as in the lower crystal, counting a bond as fading from 2.81 to 3.14 Å.", "r²SCAN": 4.88, "PBEsol": 5.15, "RPBE": 4.12}, {"member": "MoSi2(110)", "note": "It has 2.8 per nm². From the bottom up, the repeat's layers of atoms around the N are 8 Si + 4 Mo / 8 Si + 4 Mo / 1 N / 1 N / 8 Si + 4 Mo / 8 Si + 4 Mo, with 2.3, 0.9, 0.5, 0.9 and 2.3 Å between their mean heights. The plane there that the fewest bonds between the leads' atoms cross has 85% as many as in the lower crystal, counting a bond as fading from 2.68 to 3.0 Å.", "r²SCAN": 2.68, "PBEsol": 3.12, "RPBE": 2.28}, {"member": "NiAl(110)", "note": "It has 3.4 per nm². From the bottom up, the repeat's layers of atoms around the N are 5 Al + 5 Ni / 5 Al + 5 Ni / 2 N / 5 Al + 5 Ni / 5 Al + 5 Ni, with 2.0, 1.1, 1.1 and 2.0 Å between their mean heights. The plane there that the fewest bonds between the leads' atoms cross has 81% as many as in the lower crystal, counting a bond as fading from 2.55 to 2.85 Å.", "r²SCAN": 2.91, "PBEsol": 3.0, "RPBE": 2.3}, {"member": "NiSi(010)", "note": "It has 3.5 per nm². From the bottom up, the repeat's layers of atoms around the N are 4 Ni + 4 Si / 4 Ni + 4 Si / 1 N / 4 Ni + 4 Si + 1 N / 4 Ni + 4 Si / 4 Ni + 4 Si, with 1.7, 1.1, 0.7, 1.7 and 1.7 Å between their mean heights. The plane there that the fewest bonds between the leads' atoms cross has 69% as many as in the lower crystal, counting a bond as fading from 2.33 to 2.6 Å. On parting, 1 Ni of the leads moved by over 1 Å (up to 1.1), and the work includes whatever that rebuilding gains.", "r²SCAN": 2.7, "PBEsol": 2.97, "RPBE": 2.08}, {"member": "Rh(111)", "note": "It has 3.6 per nm². From the bottom up, the repeat's layers of atoms around the N are 9 Rh / 9 Rh / 2 N / 9 Rh / 9 Rh, with 2.2, 1.2, 1.2 and 2.2 Å between their mean heights. The plane there that the fewest bonds between the leads' atoms cross has 80% as many as in the lower crystal, counting a bond as fading from 2.77 to 3.09 Å.", "r²SCAN": 3.25, "PBEsol": 3.62, "RPBE": 2.44}, {"member": "Ru(0001)", "note": "It has 3.5 per nm². From the bottom up, the repeat's layers of atoms around the N are 9 Ru / 9 Ru / 2 N / 9 Ru / 9 Ru, with 2.1, 1.2, 1.2 and 2.1 Å between their mean heights. The plane there that the fewest bonds between the leads' atoms cross has 71% as many as in the lower crystal, counting a bond as fading from 2.72 to 3.04 Å.", "r²SCAN": 4.23, "PBEsol": 4.65, "RPBE": 3.41}, {"member": "RuAl(110)", "note": "It has 3.2 per nm². From the bottom up, the repeat's layers of atoms around the N are 5 Al + 5 Ru / 5 Al + 5 Ru / 1 N / 5 Al + 5 Ru / 1 N / 5 Al + 5 Ru / 5 Al + 5 Ru, with 2.1, 1.1, 1.1, 1.1, 1.1 and 2.1 Å between their mean heights. The plane there that the fewest bonds between the leads' atoms cross has 95% as many as in the lower crystal, counting a bond as fading from 2.66 to 2.97 Å.", "r²SCAN": 4.2, "PBEsol": 4.36, "RPBE": 3.38}, {"member": "Si-terminated CoSi2(111)", "note": "It has 3.3 per nm². From the bottom up, the repeat's layers of atoms around the N are 5 Si / 5 Co + 5 Si (over 0.8 Å) / 1 Co / 10 Si + 4 Co + 2 N (over 1.9 Å) / 5 Si / 5 Co / 5 Si, with 1.2, 1.2, 1.6, 2.3, 0.7 and 0.8 Å between their mean heights. The plane there that the fewest bonds between the leads' atoms cross has 118% as many as in the lower crystal, counting a bond as fading from 2.37 to 2.65 Å.", "r²SCAN": 3.09, "PBEsol": 3.19, "RPBE": 2.36}, {"member": "W(110)", "note": "It has 3.5 per nm². From the bottom up, the repeat's layers of atoms around the N are 8 W / 8 W / 1 N / 7 W / 1 N / 8 W / 8 W, with 2.2, 1.3, 1.0, 1.0, 1.3 and 2.2 Å between their mean heights. The plane there that the fewest bonds between the leads' atoms cross has 97% as many as in the lower crystal, counting a bond as fading from 2.83 to 3.16 Å.", "r²SCAN": 5.67, "PBEsol": 5.9, "RPBE": 4.85}]}]}